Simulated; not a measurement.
{"formula": "Mg4RuIrSn2", "space_group": "P-6m2", "property": "relaxed structure and formation energy", "method": {"name": "r²SCAN", "program": "dft", "known_error": "On alloys and other crystals with few anions or none in our tests, it missed measured formation enthalpies by 0.05 eV per atom and volumes by 1.5% on average. Its competing phases and elements may have used any of our builds. Put on one zero, their energies agreed within 0.13 meV per atom in nine of ten, but about one magnetic run in fifty ended in another state."}, "notes": ["A learned potential took the relaxation's first steps, and DFT finished it. No distortion of lower symmetry was looked for, except any that an order of spins or orbitals brings, so the crystal may be unstable against one.", "The values with spin–orbit coupling rest on a further run, with no atom moved. All the others leave it out.", "The hull is built from a list of measured and predicted phases of these elements, in the same method. Most of those were relaxed by a learned potential and then loosely by DFT, which in a few left the potential's cell as it was.", "In our tests the cohesive energies of 22 transition metals missed by 0.4 eV per atom on average, and a compound carries its elements' errors in proportion.", "The states at the Fermi level are averaged over about 0.1 eV.", "A label such as Mg1 counts that element's sites, in the structure's order.", "Our list of phases has no other structure of this formula, so none was compared.", "r²SCAN puts grey tin, the reference for Sn, about 0.1 eV per atom too far below white tin, the metal (against the real difference in Mehl et al., arXiv:2010.07168). So a metal's formation energy can be about 0.1 eV too high for each Sn atom, as our fit to measured intermetallics also finds, with a wide scatter. That changes its energy above the hull only where elemental Sn is a competing phase."], "values": {"formation_energy_eV_per_atom": -0.31, "energy_above_hull_meV_per_atom": 21, "cohesive_energy_eV_per_atom": 3.66, "band_gap_eV": 0.0, "states_at_fermi_level_per_eV_per_atom": 0.61, "unenhanced_sommerfeld_coefficient_mJ_per_K2_per_mol_of_atoms": 1.44, "density_g_per_cm3": 6.77, "volume_Å3_per_atom": 19.24, "magnetic_order": "none", "formation_energy_with_spin_orbit_eV_per_atom": -0.305, "band_gap_with_spin_orbit_eV": 0.0, "states_at_fermi_level_with_spin_orbit_per_eV_per_atom": 0.6, "dimensions_of_bonding": 3, "is_polar": false, "nearest_neighbours_Å": {"Ir–Sn": 2.62, "Ru–Sn": 2.62, "Mg–Ir": 2.81, "Mg–Ru": 2.81}, "neighbours": {"Mg1": "1 Ru at 2.81 Å, 4 Mg (3 at 2.93 and 1 at 2.99 Å), 3 Sn at 3.02 Å and 3 Ir at 3.02 Å", "Mg2": "1 Ir at 2.81 Å, 4 Mg (3 at 2.93 and 1 at 2.99 Å), 3 Ru at 3.02 Å and 3 Sn at 3.02 Å", "Ru": "3 Sn at 2.62 Å and 8 Mg (2 at 2.81 and 6 at 3.02 Å)", "Ir": "3 Sn at 2.62 Å and 8 Mg (2 at 2.81 and 6 at 3.02 Å)", "Sn1": "3 Ru at 2.62 Å and 6 Mg at 3.02 Å", "Sn2": "3 Ir at 2.62 Å and 6 Mg at 3.02 Å"}, "lowest_mixture_of_other_formulas": [{"formula": "Mg2IrSn", "space_group": "P6_3/mmc", "share_of_atoms": 0.5, "formation_energy_eV_per_atom": -0.452, "structure_is_from": "OQMD"}, {"formula": "MgRuSn", "space_group": "P4/nmm", "share_of_atoms": 0.225, "formation_energy_eV_per_atom": -0.215, "structure_is_from": "OQMD"}, {"formula": "Mg2Sn", "space_group": "Fm-3m", "share_of_atoms": 0.15, "formation_energy_eV_per_atom": -0.26, "structure_is_from": "the Materials Project"}, {"formula": "Mg3Ru2", "space_group": "P4_132", "share_of_atoms": 0.125, "formation_energy_eV_per_atom": -0.138, "structure_is_from": "the Materials Project"}], "energy_above_that_mixture_meV_per_atom": 21}, "structure": {"cell": {"a": 4.543, "c": 8.613}, "sites": [["Mg", "2g", 0, 0, 0.3261], ["Mg", "2h", "1/3", "2/3", 0.1735], ["Ru", "1a", 0, 0, 0], ["Ir", "1d", "1/3", "2/3", 0.5], ["Sn", "1e", "2/3", "1/3", 0], ["Sn", "1f", "2/3", "1/3", 0.5]], "relaxed_in": "r²SCAN", "before_relaxation": {"source": "a calculated one from the Open Quantum Materials Database", "space_group": "P-6m2", "cell": {"a": 4.579, "c": 8.627}, "sites": [["Mg", "2g", 0, 0, 0.325], ["Mg", "2h", "1/3", "2/3", 0.175], ["Ru", "1a", 0, 0, 0], ["Ir", "1d", "1/3", "2/3", 0.5], ["Sn", "1e", "2/3", "1/3", 0], ["Sn", "1f", "2/3", "1/3", 0.5]]}}, "notes_on_the_results": {"notes": ["The formation energy is relative to hcp Mg, hcp Ru, fcc Ir and grey Sn.", "No lower state came from starting with parallel or opposed spins."]}, "run_times": {"relaxation_and_ground_state": ["The learned potential PET-MAD, first guess at the structure, which DFT may not use (8 atoms): 10 s on 4 vCPUs (AMD EPYC).", "r²SCAN single point, 6 runs: from 8 s (8 atoms, 256 k-points, light settings) to 32 s (16 atoms, 128 k-points, spin-polarised, light settings) on 4 vCPUs (AMD EPYC), summing to 98 s.", "r²SCAN single point, 2 runs (16 atoms, 128 k-points, spin-polarised, light settings): 22 to 27 s each on 16 vCPUs (AMD EPYC).", "r²SCAN relaxation (8 atoms, 320 k-points, 5 steps): 16 s on 4 vCPUs (AMD EPYC).", "r²SCAN relaxation (8 atoms, 726 k-points, 6 steps): 16 s on 16 vCPUs (AMD EPYC).", "r²SCAN single point with band energies (8 atoms, 405 k-points, bands at 147 k-points): 31 s on 4 vCPUs (AMD EPYC).", "r²SCAN single point with density of states (8 atoms, 196 k-points, 1,568-point k-mesh for the density of states): 25 s on 4 vCPUs (AMD EPYC).", "r²SCAN+SOC single point with density of states (8 atoms, 196 k-points, 1,568-point k-mesh for the density of states): 23 s on 16 vCPUs (AMD EPYC).", "Together these used 35 vCPU-minutes."]}}